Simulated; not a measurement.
{"formula": "La2Zn2Al", "space_group": "Cmmm", "property": "plasma frequency and Fermi velocity", "method": {"name": "r²SCAN", "program": "The DFT code and BoltzTraP2 26.3.1", "known_error": "In our tests on 28 metals, its plasma frequencies missed the measured ones by 13% in the median and were mostly too high, most of all in the magnets Fe and FeSn, at 1.7 and 2.6 times the measured."}, "notes": ["BoltzTraP2 interpolated the bands from 735 irreducible k-points. The sums over the Fermi surface are at 300 K, without spin–orbit coupling. The plasma frequency is Drude's, unscreened. All electrons are taken to have one mean free path λ, which isn't calculated. Correlations that make electrons heavier are left out."], "values": {"plasma_frequency_eV": 3.99, "rms_fermi_velocity_1e5_m_per_s": 3.98, "resistivity_times_mean_free_path_1e-16_ohm_m2": 13.3, "lowest_plasma_frequency_eV": 3.6, "highest_plasma_frequency_eV": 4.6, "resistivity_times_mean_free_path_along_best_axis_1e-16_ohm_m2": 9.69, "resistivity_times_mean_free_path_along_worst_axis_1e-16_ohm_m2": 17.1}, "structure": {"cell": {"a": 4.559, "b": 13.854, "c": 3.87}, "sites": [["La", "4i", 0, 0.1163, 0], ["Zn", "4j", 0, 0.3, 0.5], ["Al", "2c", 0.5, 0, 0.5]], "relaxed_in": "r²SCAN", "starting_structure": "a guess, made by putting other elements into a known structure and scaling its cell"}, "ground_state": {"method": "r²SCAN", "program": "dft", "energy_above_hull_meV_per_atom": 47, "magnetic_order": "none"}, "notes_on_the_results": {"notes": ["The plasma frequency is 4.60 eV along c, 3.71 along b and 3.60 along a, with a root mean square of 3.99. On their own k-mesh, these sums have 0.94 states per eV and atom at the Fermi level.", "The resistivity times λ is 9.69 × 10⁻¹⁶ Ω m² along c, 15.7 along a and 17.1 along b, with a harmonic mean of 13.3.", "The remaining notes are on the crystal's structure and ground state.", "Another structure of this formula, one from Alexandria in space group C2/m, lies 19 meV per atom below the crystal."]}, "run_times": {"this_property": ["r²SCAN single point with band energies, 4 runs (5 atoms, 336 k-points): from 10 s (bands at 116 k-points) to 34 s (bands at 320 k-points) on 4 vCPUs (Intel Xeon), summing to 90 s.", "r²SCAN single point with band energies (5 atoms, 336 k-points, bands at 735 k-points): 22 s on 16 vCPUs (Intel Xeon).", "BoltzTraP2, band interpolation and Boltzmann transport, 3 runs (5 atoms, 5 bands): from 4 s (116 irreducible k-points) to 5 s (735 irreducible k-points) on 4 vCPUs (AMD EPYC), summing to 14 s.", "Together these used 13 vCPU-minutes."]}}